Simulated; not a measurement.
{"formula": "Yb3YS6", "space_group": "P2_1/m", "property": "Bader charges", "method": {"name": "r²SCAN, with Bader's analysis of the density", "program": "our DFT code", "known_error": "In our tests on over 100 crystals, our DFT code's and VASP's mean charges of an element differed by 0.01 e in the median, and by about 0.3 e at most, in perchlorates, where our DFT code's match a calculation with all the electrons."}, "notes": ["Sites are numbered by element in the order of the structure's list, and are given only where an element's atoms differ by 0.05 e or more.", "A Bader charge is not an oxidation state: in a salt it's usually smaller, and in an alloy it also counts how the atoms share the space.", "Our own script averages the atoms' charges, and gives any maximum of the density on a bond between two like atoms of a non-metal or metalloid to those atoms.", "The values leave out spin–orbit coupling.", "The remaining notes are on the crystal's structure and ground state.", "r²SCAN binds trivalent Yb too weakly, by about 0.6 eV for each Yb atom beyond its usual error, and divalent YbCl₂ by 0.4, in our tests against measurement. It also puts Yb's filled 4f levels too high, which narrows the gap of a compound of divalent Yb or closes it.", "r²SCAN can give a metal moments that are too large, or that the real one lacks, and can choose the wrong order."], "caution": "Some of these results are doubtful; see the notes after them.", "values": {"mean_charges_e": null}, "structure": {"cell": {"a": 10.842, "b": 3.92, "c": 11.164, "beta": 108.36}, "sites": [["Yb", "2e", 0.0623, 0.25, 0.1671], ["Yb", "2e", 0.3383, 0.25, 0.9169], ["Yb", "2e", 0.8125, 0.25, 0.4971], ["Y", "2e", 0.4521, 0.25, 0.3049], ["S", "2e", 0.0274, 0.25, 0.3917], ["S", "2e", 0.1035, 0.25, 0.9404], ["S", "2e", 0.3911, 0.25, 0.5409], ["S", "2e", 0.5809, 0.25, 0.9008], ["S", "2e", 0.692, 0.25, 0.2472], ["S", "2e", 0.7578, 0.25, 0.7261]], "relaxed_in": "r²SCAN", "starting_structure": "a guess, made by putting other elements into another crystal's structure, and relaxing or resizing it with learned potentials"}, "ground_state": {"method": "r²SCAN", "program": "our DFT code", "energy_above_hull_meV_per_atom": 57, "magnetic_order": "antiferromagnetic", "kind_of_order_is_decided_in_this_method": false}, "notes_on_the_results": {"notes": ["A run for this analysis departs from the ground state's: a moment differs by 1.47 μB. So one of the two isn't converged, or they are in different states. For that reason its figures, which follow, don't count as the crystal's values.", "Bader charges, in e, as each element's mean: Yb +1.86, Y +2.04 and S −1.27.", "Where an element's atoms differ, their charges by site are: S1 −1.19, S2 −1.29, S3 −1.28, S4 −1.29, S5 −1.25 and S6 −1.31.", "The atoms' regions have mean volumes, in Å³, of: Yb 14.4, Y 14.6 and S 27.9.", "The remaining notes are on the crystal's structure and ground state.", "The magnetic order is undecided, since the lowest states are too close to rank with confidence.", "With an open 4f shell on Yb, the crystal may really have a gap: in our tests r²SCAN left none in NaYbS₂, to which HSE06 gave 2.2 eV."]}, "run_times": {"this_property": ["Our DFT code, r²SCAN single point with Bader charges, with its SCF unconverged (40 atoms, 120 k-points, spin-polarised): 84 min on 16 vCPUs (Intel Xeon).", "Our DFT code, r²SCAN single point with Bader charges (40 atoms, 120 k-points, spin-polarised): 2.9 h on 32 vCPUs (Intel Xeon).", "Together these used 116 vCPU-hours."]}}